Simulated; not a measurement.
{"formula": "NaAs", "space_group": "P2_1/c", "property": "elastic stiffness", "method": {"name": "r²SCAN, from the stresses under strains of about 1% with the atoms relaxed, at 0 K", "program": "dft", "known_error": "In our tests of r²SCAN on semiconductors and insulators without moments, the bulk modulus was typically 6% from the measured one (167 crystals), and the shear modulus 4%, mostly too high (57)."}, "notes": ["The constants are the independent ones, in Voigt's notation, with x along a and y in the plane of a and b.", "The first three moduli are a polycrystal's, as Hill's means of Reuss's and Voigt's bounds, and they give the sound speeds and the Debye temperature. The hydrostatic bulk modulus is a single crystal's, in the limit of zero pressure. The minimum conductivity is Cahill's estimate of what vibrations alone would carry in the same solid fully disordered, at high temperature, and isn't the crystal's.", "An elastically stable crystal can still have unstable vibrations."], "structure": {"cell": {"a": 6.226, "b": 5.848, "c": 11.52, "beta": 116.74}, "sites": [["Na", "4e", 0.2193, 0.11, 0.3301], ["Na", "4e", 0.2348, 0.6627, 0.5323], ["As", "4e", 0.3138, 0.161, 0.619], ["As", "4e", 0.3188, 0.6068, 0.2888]], "relaxed_in": "r²SCAN", "starting_structure": "a calculated one from the Materials Project"}, "values": {"bulk_modulus_GPa": 28.4, "shear_modulus_GPa": 15.8, "young_modulus_GPa": 39.9, "poisson_ratio": 0.27, "elastically_stable": true, "elastic_constants_GPa": {"C11": 49.1, "C12": 18.9, "C13": 16.5, "C22": 55.3, "C23": 16.5, "C33": 48.4, "C44": 17.1, "C55": 15.9, "C66": 14.4, "C15": 4.5, "C25": -3.3, "C35": -3.9, "C46": -2.4}, "density_g_per_cm3": 3.47, "hydrostatic_bulk_modulus_GPa": 28.4, "bulk_modulus_bounds_GPa": [28.4, 28.5], "shear_modulus_bounds_GPa": [15.3, 16.2], "universal_anisotropy_index": 0.29, "bulk_over_shear_modulus": 1.8, "young_moduli_along_x_y_z_GPa": [37.3, 44.7, 39.4], "linear_compressibilities_along_x_y_z_per_TPa": [11.8, 10.2, 13.3], "longitudinal_sound_speed_km_per_s": 3.77, "transverse_sound_speed_km_per_s": 2.13, "mean_sound_speed_km_per_s": 2.37, "debye_temperature_K": 247, "minimum_lattice_thermal_conductivity_W_per_m_K": 0.55}, "ground_state": {"method": "r²SCAN", "program": "dft", "energy_above_hull_meV_per_atom": 0, "magnetic_order": "none"}, "notes_on_the_results": {"notes": ["The remaining notes are on the crystal's structure and ground state.", "At its size, the gap in r²SCAN is typically 20 to 40% too narrow, by our tests, and can be under half the real one."]}, "run_times": {"this_property": ["r²SCAN relaxation in a fixed cell for the elastic constants, 5 runs (16 atoms, 150 k-points): from 3 s to 4 s (both of those: 4 steps) on one H100 GPU, summing to 18 s.", "r²SCAN relaxation in a fixed cell for the elastic constants, 2 runs (16 atoms, 150 k-points): 30 s (3 steps) and 2.1 min (4 steps) on 4 vCPUs.", "r²SCAN relaxation in a fixed cell for the elastic constants, 2 runs (16 atoms, 150 k-points, 4 steps): 38 to 53 s each on 16 vCPUs.", "Together these used 35 vCPU-minutes and 18 s of an H100."]}}